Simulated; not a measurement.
{"formula": "Ti6O2N", "space_group": "P-31m", "property": "orbital make-up of the electronic states", "method": {"name": "r²SCAN, with Löwdin's projections of the states", "program": "our DFT code", "known_error": "In our tests on 61 crystals, our DFT code and VASP agreed within 0.05 eV on a centre and 1 point on a share nine times in ten, but another choice of orbitals often changes a share by 10 to 60% of itself, and typically moves a centre by 0.1 eV, or by 0.3 for an early metal's d and 0.7 for a metal's p."}, "notes": ["Our DFT code projects the states on free atoms' orbitals, made orthogonal by Löwdin's method, and our own script averages over energy, so counts and shares are approximate.", "A shell's centre is the mean energy of the middle 80% of its filled states, over all its element's atoms, and its marks are the means around their 10% and 90% points. Its count includes its share of the bonds, so a formally empty shell has one too.", "What a shell has below the lowest energy that is counted, as in the 2s bands of N, O and F, is left out, so its count can be short.", "Energies are from the Fermi level, and states are counted down to −12 eV. A shell may have gaps between its marks, so its centre is a mean and needn't be a level. Weight in a distant band can pull a mark far out, and the centre too.", "Densities of states are of both spins, and are converged to about 5%, except beside narrow peaks and in dips. Those at the Fermi level are averaged over about 0.1 eV, so beside a steep edge they take in its tail.", "The rest of the states lies in shells that aren't named, such as most elements' outer s, or in no orbital, as between the atoms. Most metals' empty p shells aren't projected on, so their neighbours' counts and shares take in part of that weight."], "caution": "The crystal's structure or ground state is in some doubt; see the notes after the results.", "values": {"filled_shells": {"Ti 3d": {"electrons_per_atom": 2.8, "centre_eV": -1.71, "lower_mark_eV": -6.4, "upper_mark_eV": -0.3}, "O 2p": {"electrons_per_atom": 4.9, "centre_eV": -7.31, "lower_mark_eV": -7.9, "upper_mark_eV": -5.9}, "N 2p": {"electrons_per_atom": 4.1, "centre_eV": -5.23, "lower_mark_eV": -5.7, "upper_mark_eV": -4.5}}, "states_at_the_fermi_level_per_eV_per_atom": 0.67, "mean_states_per_eV_per_atom_in_ranges_from_the_fermi_level": {"−1.5 to 0 eV": 0.85, "−0.3 to 0 eV": 0.73, "0 to 0.3 eV": 0.51, "0 to 1.5 eV": 0.56}, "shares_at_the_fermi_level_percent": {"Ti 3d": 88, "O 2p": 2, "N 2p": 1, "the rest": 8}, "states_at_the_fermi_level_per_eV_per_atom_of_its_element": {"Ti 3d": 0.89, "O 2p": 0.065, "N 2p": 0.08}}, "structure": {"cell": {"a": 5.139, "c": 4.765}, "sites": [["Ti", "6k", 0.3312, 0, 0.2562], ["O", "2c", "1/3", "2/3", 0], ["N", "1b", 0, 0, 0.5]], "relaxed_in": "r²SCAN", "starting_structure": "a calculated one, made by putting other elements into a structure from the Materials Project or the Crystallography Open Database and relaxing it with the learned potential PET-OMat"}, "ground_state": {"method": "r²SCAN", "program": "our DFT code", "energy_above_hull_meV_per_atom": 23, "magnetic_order": "none"}, "notes_on_the_results": {"notes": ["Within 1.5 eV of the Fermi level the density of states, per eV and atom and averaged over about 0.1 eV, is highest (1.16) at −0.60 eV. It stays above half of that from −1.58 to +0.08 eV. Within 1.5 eV of the Fermi level it is lowest (0.35) at +0.40 eV.", "The remaining notes are on the crystal's structure and ground state.", "Another structure of this formula, one from Alexandria in space group Pnnm, lies 12 meV per atom below the crystal."]}, "run_times": {"this_property": ["Our DFT code, r²SCAN single point with density of states (9 atoms, 8×8×8 k-mesh, 3,150-point k-mesh for the density of states): 13 s on 16 vCPUs (AMD EPYC)."]}}